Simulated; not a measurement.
{"material": "amorphous SiO₂/largely crystalline HfO₂ with an oxide layer of Nb, at 3.6×10¹⁴ cations/cm²", "family": "thinner and thicker dipole layers between amorphous silica and largely crystalline hafnia", "design": {"dopant": "Nb", "codopant": null, "share": 50, "cations": 4}, "added_cations_1e14_per_cm2": {"Nb": 3.63}, "method": "Learned potentials made this structure. NEP89 quenched the two films, and PET-MAD relaxed them, and then, with every mass set to 25 u, melted the middle of the stack at 5000 K, held it at 3200 K for 4.5 ps, cooled it to 1400 K in 9 ps and then to 100 K, and relaxed it. r²SCAN at 500 eV (PAW, Γ point, dipole correction) then relaxed it for up to 12 steps, towards 0.12 eV/Å. Atoms tagged 0 stayed where the potentials put them, and those tagged 2 moved as one body. The undoped stacks' and crystalline oxides' values were calculated beforehand in the DFT code, with the same PAW files. A threshold shift is the vacuum step of a blank, which is the same stack with a layer of HfO₂, less this stack's. The blank's layer has as many cations as this one. What HSE06 adds to the blank is taken from a blank with eight. No cell was tested for whether bonds still join the silica to the hafnia.", "check_against_measurements": "At this dose the method failed its check. With La, Al and Y, mean shifts from the blank were 0.165 V off, where predicting no shift gives 0.166, though the three came out in the measured order. From the stack with no layer, which wasn't the check's zero, they were 0.05 V off. The measured values were interpolated or scaled from other doses, and the other elements and quantities are unchecked at this one. No measured shift was compared for Nb.", "limits": "There is no silicon channel, gate metal or fixed charge, and the layer was put at the interface by hand. The potentials have no explicit long-range electrostatics. PET-MAD's energies favour large dipoles more than r²SCAN's do, so it probably exaggerates differences between layers. The slab's free faces can set its gap. The melt's height is fixed by an assumed volume for each oxide, which the added thickness mostly repeats.", "note": "This is one small glass. Its step scatters from glass to glass by 0.6 to 1.2 V, depending on the layer, so only the mean of many is a prediction. A state's shares are as the DFT code divides it among the atoms, and another division would give other shares.", "zero_of_the_shifts": "The blank only adds HfO₂ to HfO₂, which should shift nothing, yet its vacuum step lies 0.21 ± 0.05 V from that of the stack with no layer, for an unknown cause. So the zero of these shifts is unsure by about that much, and those from the blank were mostly more negative than the measured ones.", "threshold_shift_of_all_cells_V": {"mean": -0.245, "standard_error": 0.067, "cells": 128, "mean_from_the_stack_with_no_layer": -0.032}, "r2SCAN": {"vacuum_step_hafnia_less_silica_eV": -1.889, "slab_gap_eV": 3.055, "highest_filled_state_shares": {"Si": 0.01, "O": 0.95, "Hf": 0.03, "Nb": 0.01}, "lowest_empty_state_shares": {"Si": 0.0, "O": 0.32, "Hf": 0.06, "Nb": 0.61}, "threshold_shift_V": -0.327, "largest_force_left_eV_per_angstrom": 0.107, "dopants": {"Nb": {"effective_coordination_number": 4.98, "oxygen_bond_angstrom": 1.934, "share_of_its_oxygens_on_Si": 0.38, "share_of_its_oxygens_on_Hf": 0.67}}, "Si_O_Si_bridges": 42, "oxygens_on_one_Si": 12, "O_O_bonds": 0}, "structure_from_the_learned_potentials": {"cell_angstrom": [10.5, 10.5, 28.0], "elements": "Si O Si Si Si O O Si O O Si O O O O O Si O Si O O O O Si O Si Si O O O O Si O O O Si Si Si O O O Si Si Si Si O Si O O O O O O Si O O Si O O O O O O O O O Si O O Si O O Hf Hf O O O O Hf O Hf O O O O O O O Hf O O O O Hf Hf O O O Hf Hf O O Hf Hf O O O Hf O O O O O O O Hf Hf O Hf O O O O O O O O Hf O Hf O Hf Hf O O Hf O Hf O Hf O Hf Hf O O O Nb Nb O Nb O O O O O O O Nb", "tags": "00010100000110000111010101100011010000111011011010101100001101001110101121222121112211121121222212212221221122112221221111221112121121122122111111111111111111", "positions_angstrom": [[4.517, 4.554, 6.109], [3.075, 4.313, 6.803], [4.161, 9.939, 6.126], [5.169, 6.073, 13.635], [8.043, 7.101, 6.192], [0.173, 3.1, 12.956], [4.951, 3.144, 5.453], [3.866, 0.668, 8.607], [1.1, 3.578, 8.469], [8.564, 9.489, 8.558], [5.426, 1.963, 6.47], [7.38, 0.363, 10.678], [8.346, 2.439, 11.98], [9.339, 2.092, 8.197], [1.422, 2.11, 6.362], [8.844, 5.83, 5.596], [1.598, 0.598, 6.943], [3.752, 6.39, 14.424], [10.299, 2.968, 14.525], [7.029, 8.286, 10.489], [9.036, 8.365, 6.254], [4.324, 8.186, 10.306], [6.899, 2.22, 7.035], [9.965, 6.326, 12.995], [2.257, 0.732, 8.421], [5.672, 7.374, 10.689], [8.083, 9.486, 10.121], [7.51, 6.721, 7.69], [4.508, 1.939, 7.824], [8.569, 0.456, 6.301], [10.299, 9.874, 15.434], [0.38, 8.698, 11.362], [5.689, 4.797, 7.216], [2.436, 7.952, 17.239], [2.621, 10.382, 5.907], [6.006, 6.187, 7.988], [9.541, 4.578, 6.311], [8.461, 1.982, 6.816], [1.733, 8.915, 10.442], [5.782, 6.162, 9.589], [9.531, 9.368, 10.823], [9.264, 9.726, 7.09], [3.307, 9.33, 10.801], [7.806, 7.094, 15.171], [1.624, 3.633, 6.916], [3.337, 9.406, 12.417], [7.377, 1.143, 12.126], [5.227, 0.574, 5.655], [5.448, 6.821, 12.196], [0.638, 4.596, 6.052], [9.143, 5.038, 12.441], [5.017, 7.252, 7.268], [7.889, 0.03, 13.222], [2.132, 9.64, 13.482], [9.304, 4.631, 7.945], [4.519, 5.859, 5.118], [5.155, 7.275, 5.641], [0.322, 10.137, 7.135], [9.07, 8.58, 17.675], [3.922, 0.237, 10.178], [6.736, 7.377, 5.257], [8.964, 7.082, 14.015], [4.384, 8.617, 5.22], [4.37, 9.854, 7.766], [10.471, 7.154, 11.687], [9.94, 3.629, 10.394], [9.495, 3.541, 11.924], [8.979, 3.137, 5.794], [0.697, 9.413, 12.77], [10.008, 3.449, 8.83], [9.135, 1.835, 14.639], [5.155, 4.477, 13.349], [3.756, 2.893, 21.362], [1.944, 6.481, 18.662], [8.999, 1.482, 20.876], [3.758, 1.521, 22.836], [2.009, 4.011, 21.059], [0.3, 2.592, 19.204], [0.257, 2.896, 21.357], [9.029, 2.997, 17.414], [5.533, 1.314, 18.839], [0.183, 0.194, 18.414], [5.505, 1.482, 20.876], [3.754, 6.781, 22.807], [2.175, 0.64, 13.987], [0.448, 7.874, 19.108], [3.772, 3.389, 15.432], [2.011, 9.268, 21.048], [5.555, 6.464, 18.729], [5.494, 2.681, 17.389], [7.257, 4.341, 22.88], [0.121, 5.389, 18.446], [3.753, 4.339, 22.882], [0.26, 8.151, 21.328], [5.505, 5.489, 22.445], [9.005, 4.008, 21.065], [0.398, 7.211, 16.181], [3.762, 9.577, 22.866], [9.01, 0.226, 22.453], [0.497, 9.013, 17.148], [5.504, 4.009, 21.07], [0.259, 4.341, 22.874], [7.259, 8.148, 21.332], [3.859, 3.965, 17.469], [0.256, 6.781, 22.8], [5.502, 6.736, 20.854], [3.8, 2.616, 19.245], [8.962, 6.72, 18.547], [5.514, 9.266, 21.051], [2.009, 6.741, 20.849], [7.282, 0.118, 19.056], [6.874, 3.337, 15.317], [7.254, 1.523, 22.837], [0.261, 9.578, 22.866], [0.259, 1.522, 22.827], [8.945, 1.395, 18.704], [3.761, 8.148, 21.329], [7.254, 6.781, 22.808], [7.137, 3.922, 17.329], [0.991, 2.434, 15.452], [2.433, 0.004, 17.02], [9.997, 4.317, 15.376], [9.001, 6.737, 20.85], [7.263, 9.578, 22.871], [8.137, 6.302, 16.582], [3.68, 5.403, 18.942], [7.227, 2.652, 19.176], [2.008, 5.489, 22.438], [7.177, 7.859, 19.162], [7.254, 2.895, 21.363], [2.153, 5.281, 16.783], [7.122, 9.233, 17.538], [9.006, 5.489, 22.44], [5.336, 10.411, 17.302], [5.474, 5.183, 17.144], [5.512, 0.227, 22.455], [2.013, 1.484, 20.874], [0.395, 3.817, 17.14], [9.009, 9.266, 21.048], [2.012, 0.227, 22.452], [3.799, 7.907, 19.262], [1.937, 1.258, 18.833], [2.858, 1.53, 15.558], [5.385, 7.979, 17.333], [7.595, 8.727, 15.494], [2.171, 2.668, 17.429], [8.672, 0.057, 14.99], [3.879, 9.221, 17.82], [6.027, 1.835, 12.693], [1.948, 6.716, 15.187], [0.922, 6.06, 13.77], [2.237, 8.553, 14.692], [4.72, 1.173, 14.911], [7.384, 5.358, 18.831], [8.088, 0.502, 16.749], [3.708, 0.027, 19.206], [6.425, 6.501, 14.58], [5.464, 2.811, 14.286]]}, "structure_after_r2SCAN": {"cell_angstrom": [10.5, 10.5, 28.0], "elements": "Si O Si Si Si O O Si O O Si O O O O O Si O Si O O O O Si O Si Si O O O O Si O O O Si Si Si O O O Si Si Si Si O Si O O O O O O Si O O Si O O O O O O O O O Si O O Si O O Hf Hf O O O O Hf O Hf O O O O O O O Hf O O O O Hf Hf O O O Hf Hf O O Hf Hf O O O Hf O O O O O O O Hf Hf O Hf O O O O O O O O Hf O Hf O Hf Hf O O Hf O Hf O Hf O Hf Hf O O O Nb Nb O Nb O O O O O O O Nb", "tags": "00010100000110000111010101100011010000111011011010101100001101001110101121222121112211121121222212212221221122112221221111221112121121122122111111111111111111", "positions_angstrom": [[4.517, 4.554, 6.109], [3.075, 4.313, 6.803], [4.161, 9.939, 6.126], [5.816, 6.014, 13.662], [8.043, 7.101, 6.192], [0.766, 3.148, 12.816], [4.951, 3.144, 5.453], [3.866, 0.668, 8.607], [1.1, 3.578, 8.469], [8.564, 9.489, 8.558], [5.426, 1.963, 6.47], [7.876, 0.251, 10.829], [8.886, 2.343, 12.214], [9.339, 2.092, 8.197], [1.422, 2.11, 6.362], [8.844, 5.83, 5.596], [1.598, 0.598, 6.943], [4.408, 6.277, 14.481], [11.113, 2.986, 14.426], [7.435, 8.148, 10.568], [9.036, 8.365, 6.254], [4.789, 8.302, 10.354], [6.899, 2.22, 7.035], [10.565, 6.242, 13.043], [2.257, 0.732, 8.421], [6.026, 7.334, 10.716], [8.432, 9.368, 10.16], [7.51, 6.721, 7.69], [4.508, 1.939, 7.824], [8.569, 0.456, 6.301], [10.992, 9.645, 15.443], [0.799, 8.592, 11.32], [5.689, 4.797, 7.216], [3.28, 7.782, 17.12], [2.621, 10.382, 5.907], [6.006, 6.187, 7.988], [9.541, 4.578, 6.311], [8.461, 1.982, 6.816], [2.144, 8.816, 10.417], [5.909, 6.14, 9.602], [9.953, 9.146, 10.664], [9.264, 9.726, 7.09], [3.661, 9.336, 10.81], [8.464, 7.099, 15.158], [1.624, 3.633, 6.916], [3.696, 9.402, 12.421], [7.897, 1.062, 12.237], [5.227, 0.574, 5.655], [5.85, 6.756, 12.213], [0.638, 4.596, 6.052], [9.623, 5.003, 12.578], [5.017, 7.252, 7.268], [8.422, 0.027, 13.387], [2.489, 9.545, 13.489], [9.304, 4.631, 7.945], [4.519, 5.859, 5.118], [5.155, 7.275, 5.641], [0.322, 10.137, 7.135], [9.889, 8.492, 17.702], [4.057, 0.297, 10.17], [6.736, 7.377, 5.257], [9.653, 7.102, 14.05], [4.384, 8.617, 5.22], [4.37, 9.854, 7.766], [11.03, 7.037, 11.71], [9.975, 3.664, 10.391], [9.919, 3.526, 11.974], [8.979, 3.137, 5.794], [1.065, 9.382, 12.717], [10.008, 3.449, 8.83], [10.193, 1.657, 14.657], [5.94, 4.421, 13.418], [4.585, 2.734, 21.321], [2.757, 6.348, 18.604], [9.829, 1.323, 20.835], [4.588, 1.361, 22.795], [2.838, 3.852, 21.018], [1.135, 2.435, 19.18], [1.087, 2.737, 21.316], [9.858, 2.833, 17.415], [6.347, 1.135, 18.802], [1.004, 0.051, 18.369], [6.334, 1.323, 20.835], [4.583, 6.621, 22.766], [2.558, 0.492, 14.123], [1.297, 7.74, 19.074], [4.593, 3.291, 15.436], [2.84, 9.108, 21.007], [6.416, 6.283, 18.682], [6.289, 2.492, 17.357], [8.086, 4.182, 22.839], [0.929, 5.223, 18.443], [4.582, 4.179, 22.841], [1.089, 7.992, 21.287], [6.334, 5.33, 22.405], [9.834, 3.849, 21.024], [1.129, 6.961, 16.357], [4.592, 9.418, 22.825], [9.839, 0.067, 22.413], [1.306, 8.879, 17.104], [6.334, 3.849, 21.029], [1.088, 4.182, 22.834], [8.089, 7.988, 21.291], [4.658, 3.809, 17.456], [1.085, 6.621, 22.759], [6.331, 6.576, 20.813], [4.585, 2.465, 19.192], [9.804, 6.584, 18.463], [6.343, 9.106, 21.01], [2.838, 6.581, 20.809], [8.093, -0.038, 19.058], [7.672, 3.086, 15.276], [8.083, 1.364, 22.796], [1.09, 9.419, 22.825], [1.088, 1.363, 22.786], [9.775, 1.234, 18.686], [4.59, 7.989, 21.288], [8.083, 6.622, 22.767], [7.949, 3.697, 17.299], [2.006, 2.777, 15.194], [3.227, -0.156, 16.969], [10.606, 4.193, 15.401], [9.83, 6.578, 20.81], [8.092, 9.418, 22.83], [8.813, 6.335, 16.563], [4.507, 5.278, 18.889], [8.033, 2.49, 19.134], [2.837, 5.33, 22.398], [8.002, 7.684, 19.14], [8.083, 2.735, 21.322], [2.933, 5.111, 16.776], [7.938, 9.074, 17.551], [9.836, 5.329, 22.4], [6.158, 10.242, 17.276], [6.302, 4.98, 17.123], [6.341, 0.067, 22.414], [2.842, 1.325, 20.833], [1.193, 3.706, 17.085], [9.838, 9.106, 21.008], [2.841, 0.067, 22.411], [4.573, 7.776, 19.213], [2.749, 1.104, 18.798], [3.548, 1.41, 15.506], [6.198, 7.811, 17.325], [8.288, 8.712, 15.507], [2.931, 2.472, 17.346], [9.427, 0.006, 15.025], [4.69, 9.058, 17.769], [6.504, 1.75, 12.659], [2.608, 6.547, 15.189], [1.515, 5.908, 13.799], [2.672, 8.368, 14.609], [5.346, 1.031, 14.854], [8.246, 5.186, 18.751], [8.881, 0.438, 16.777], [4.518, -0.125, 19.155], [7.088, 6.543, 14.524], [6.162, 2.722, 14.312]]}, "run_times": ["melt and quench of 2 cells with the learned potential PET-MAD, 64 runs (158 atoms): 1,985 to 5,702 s each on 4 vCPUs (AMD EPYC, Intel Xeon).", "r²SCAN relaxation, 128 runs (158 atoms): 85 to 743 s each on 16 vCPUs (AMD EPYC, Intel Xeon).", "HSE06 single point, 4 runs (158 atoms): 402 to 542 s each on 16 vCPUs (AMD EPYC)."]}